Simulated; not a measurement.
{"material": "rutile TiO₂ with 4 Mg for Ti and 8 Sb for Ti in 12 formula units, in the lowest arrangement found, stress-free", "wanted": "its permittivity, soft modes and gap, as a capacitor's dielectric", "series": ["rutile TiO₂ with 4 Mg for Ti and 8 M for Ti in 12 formula units, in the lowest arrangement found, stress-free: M changes", "rutile TiO₂ with 4 Mg for Ti in 12 formula units, made neutral, in the lowest arrangement found, stress-free: what makes it neutral changes", "rutile TiO₂ with n times 1 Mg for Ti and 2 Sb for Ti, in the lowest arrangement found, stress-free: the share changes", "rutile TiO₂ with 4 M for Ti and 8 Sb for Ti in 12 formula units, in the lowest arrangement found, stress-free: M changes"], "method": "Plane-wave PAW DFT in VASP 6.6.1 (a patched build, r10), at 0 K and without spin, in a neutral periodic cell, Mg₄Sb₈O₂₄. It has a cutoff of 600 eV, mostly the GW potentials, a correction for Pulay stress, and 8 k-points, moved a quarter of a step off Γ. The learned potential PET-MAD relaxed all 28 distinct arrangements of the added and missing atoms. It then searched for distortions from 202 shaken starts, and PBEsol relaxed its lowest minimum. The arrangements had two searches, of which the second and longer favoured symmetric ones, and replaced the first only if PBEsol put it 3 meV per formula unit lower. As the cell repeats, its added Sb and Mg atoms form an endless network of sites under 4.7 Å apart. Each functional relaxed the atoms and the lattice itself, and went on downhill wherever a vibration at Γ was unstable, alone or with a strain, whose stiffness was taken from the learned potential. So only distortions with this cell's period were tried. Force constants are by central differences: along all 105 directions in PBEsol, and along the soft and polar ones (12 in r²SCAN+rVV10 and 12 in the LDA) in the others, with PBEsol's between the rest. Optical permittivities and Born charges are by perturbation theory, which VASP doesn't have for meta-GGAs. So each permittivity that is labelled r²SCAN+rVV10 has that functional's structure and forces, but PBEsol's optical part and Born charges on that structure. For fields of 1 MV/cm, the atoms are relaxed at fixed strain under the field's forces on their zero-field Born charges, with the symmetry that the field leaves. Gaps are on a finer mesh through Γ. A hybrid's is for the r²SCAN+rVV10 structure, as PBEsol's gap there plus the hybrid's change from it on a coarse mesh. The dielectric-dependent hybrid is PBE0 with its share of exact exchange set to 1 over PBEsol's mean optical permittivity there.", "definitions": "Permittivities are relative and at fixed strain, for one domain with classical ions at 0 K, and have no part from moving walls, hopping defects or carriers. a, b and c are the conventional axes of the ideal rutile structure, as this cell deforms them. Where it shears them, values along a, b and c are along the three perpendicular directions that lie nearest to them. A mean is a third of the trace. A numerical range is for every force constant being 0.1 eV/Å² stiffer or softer, and a permittivity is given as over a value where a direction that carries a dipole is too flat to resolve. The permittivity between two fields is the change in electric displacement over the change in field, each applied to the relaxed cell. An axis's soft mode is the lowest transverse vibration that gives at least a tenth of the ions' permittivity along it, or else the one that gives most. Where several give about a tenth, a slight change in the forces can change which that is. A negative frequency is an imaginary one. A polar distortion is one that allows a polarisation which the ions on their ideal sites wouldn't, and may be only a dopant's off-centring. Shifts are from the nearest ideal sites, less the anions' mean shift. Their polarisation has no part from the electrons, and includes that of the atoms that move around a dopant or vacancy, which isn't ferroelectricity. Space groups hold within 0.012 Å, and coordinations are Hoppe's effective ones. A cell's framework is the bonds of the cations on Ti's sites, up to 1.3 times each one's mean length. The cell counts as its phase while it keeps most of the ideal framework's bonds, gains few others, and keeps roughly its shape, so it may be tilted, distorted, or rebuilt around a dopant.", "known_errors": ["Against measurements, where the first method is judged by marks that were set beforehand. In these checks alone, a cell with any polar distortion counts as having a 1/ε of 0, since none of the measured crystals is ferroelectric.", "1/ε of rutile, anatase, SnO₂ and GeO₂ at room temperature, in r²SCAN+rVV10, PBEsol and the LDA: 7 values are off by a mean 27%, 31% and 21%, or with signs −23%, −31% and −19% (mark 20%). That misses.", "1/ε of rutile, titanates and BaZrO₃ under 50 K, in r²SCAN+rVV10, PBEsol and the LDA: 6 values are off by a mean 32%, 49% and 31%, or with signs −27%, −49% and −2.7% (mark 20%). That misses.", "1/ε between undoped oxides or their axes, in r²SCAN+rVV10, PBEsol and the LDA: 20 changes are off by 23%, 24% and 26% of their mean size (mark 50%); the sign is right in 20, 20 and 20 of 20 (mark 80%). That passes. Scored again afterwards, with each polar cell's own permittivity: 20 changes are off by 24%, 26% and 26% of their mean size; the sign is right in 20, 19 and 20 of 20.", "1/ε with doping or alloying, in rutile, perovskites and MgO, where Al in rutile has only a sign, in r²SCAN+rVV10, PBEsol and the LDA: 7 changes are off by 132%, 122% and 136% of their mean size (mark 50%); the sign is right in 8, 5 and 7 of 10 (mark 80%). That misses. Scored again afterwards, with each polar cell's own permittivity: 7 changes are off by 62%, 72% and 63% of their mean size; the sign is right in 8, 6 and 7 of 10.", "SrTiO₃'s permittivity between ±1 MV/cm at room temperature, from a fit that is probably extrapolated, and which of two directions in rutile a field lowers more, in r²SCAN+rVV10, PBEsol and the LDA: 1 value is off by 39%, 54% and 17%, or with signs 39%, 54% and 17% (mark 30%); the sign is right in 1, 1 and 1 of 1 (mark 100%). That misses.", "Undoped oxides' soft modes at room temperature, in r²SCAN+rVV10, PBEsol and the LDA: 11 values are off by a mean 17%, 27% and 15%, or with signs −14%, −27% and −9% (mark 15%). That misses.", "Undoped oxides' lattice constants at room temperature, in r²SCAN+rVV10, PBEsol and the LDA: 12 values are off by a mean 0.2%, 0.3% and 1.2%, or with signs −0.2%, −0.3% and −1.2% (mark 0.5%). That passes.", "Undoped oxides' optical permittivity, which for the first method is PBEsol's on its structure, in r²SCAN+rVV10, PBEsol and the LDA: 7 values are off by a mean 15%, 16% and 15%, or with signs 15%, 16% and 15% (mark 10%). That misses.", "Undoped oxides' gaps, mostly optical ones, in HSE06, the dielectric-dependent hybrid, r²SCAN+rVV10, PBEsol and the LDA: 18 values are off by a mean 8%, 6%, 29%, 42% and 40%, or with signs −2.6%, 3.0%, −29%, −42% and −40% (mark 10%); 11 changes are off by 38%, 20%, 38%, 48% and 43% of their mean size (mark 50%); the sign is right in 10, 11, 10, 9 and 10 of 11 (mark 80%). That passes.", "Undoped rutile TiO₂ is much too soft here. Its permittivity in r²SCAN+rVV10 is about 270 along a and 440 along c, against a measured 90 and 167 at room temperature, and 115 and 251 at 4 K (Samara and Peercy). So it probably turns polar too readily with strain or dopants. In PBEsol even the stress-free crystal distorts, by its vibration at (½, ½, ¼), which the real one doesn't.", "A ferroelectric cell's permittivity is that of one frozen domain. So a dopant or strain that makes it more polar can lower it here, and yet raise it at room temperature, by bringing the Curie point nearer. No such permittivity has a check against measurements.", "A finer k-mesh moved a soft mode's force constant by up to 0.1 eV/Å² in rutile, anatase and SrTiO₃, which is about 3% of a permittivity of 100, and 30% of one of 1,000. Equivalent axes can differ by as much. Four cases were repeated whole on finer meshes, which moved their gaps by under 1%.", "In the first 63 repeats in Quantum ESPRESSO, with other potentials, PBEsol's 1/ε differed by a median 3%. Soft crystals differed more: KTaO₃'s permittivity was about 330 here and 2,500 there, and BaO's 109 and 75.", "A doped cell is one arrangement, and not an average over them. So the arrangement, and the cell's shape, can decide the sign of a change, and of a trend with the share.", "The learned potential slightly favours polar forms. Of the first 135 cells that were searched again from another seed, two ended lower, by 1 and 4 meV per formula unit. "], "static_permittivity_along_a_b_c": {"r²SCAN+rVV10": [10.9, 10.9, 9.04], "PBEsol": [11.9, 11.9, 9.5], "LDA": [11.4, 11.4, 9.14]}, "mean_static_permittivity": {"r²SCAN+rVV10": 10.3, "PBEsol": 11.1, "LDA": 10.6}, "optical_permittivity_along_a_b_c": {"PBEsol on the r²SCAN+rVV10 structure": [4.1, 4.1, 4.41], "PBEsol": [4.19, 4.19, 4.5], "LDA": [4.06, 4.06, 4.38]}, "along b (the most polarisable axis in PBEsol)": {"static_permittivity's_numerical_range": {"r²SCAN+rVV10": [10.8, 10.9], "PBEsol": [11.8, 12.0], "LDA": [11.3, 11.5]}, "permittivity_between_fields_of_±1_MV_per_cm": {"r²SCAN+rVV10": 10.9, "PBEsol": 12.0, "LDA": 11.5}, "polarisation_gained_in_each_field_uC_per_cm2": {"r²SCAN+rVV10": [0.88, 0.88], "PBEsol": [0.97, 0.97], "LDA": [0.93, 0.93]}, "energy_stored_in_each_field_J_per_cm3": {"r²SCAN+rVV10": [0.43, 0.43], "PBEsol": [0.48, 0.48], "LDA": [0.47, 0.47]}}, "soft_mode_along_a_b_c_per_cm": {"r²SCAN+rVV10": [272, 272, 492], "PBEsol": [251, 251, 473], "LDA": [257, 257, 490]}, "its_share_of_the_ions'_permittivity": {"r²SCAN+rVV10": [0.18, 0.18, 0.94], "PBEsol": [0.23, 0.23, 0.94], "LDA": [0.24, 0.24, 0.93]}, "the_cell's_lowest_and_highest_optical_vibration_per_cm": {"PBEsol": [97, 760]}, "gap_eV": {"r²SCAN+rVV10": 2.11, "PBEsol": 1.25, "LDA": 1.5, "HSE06": 3.25, "dielectric-dependent hybrid": 3.87}, "dielectric-dependent_hybrid's_share_of_exact_exchange": 0.238, "space_group": {"r²SCAN+rVV10": "P4_2/mnm", "PBEsol": "P4_2/mnm", "LDA": "P4_2/mnm"}, "a_b_c_A": {"r²SCAN+rVV10": [4.656, 4.656, 3.087], "PBEsol": [4.681, 4.681, 3.105], "LDA": [4.635, 4.635, 3.082]}, "angles_deg": {"r²SCAN+rVV10": [90.0, 90.0, 90.0], "PBEsol": [90.0, 90.0, 90.0], "LDA": [90.0, 90.0, 90.0]}, "volume_per_formula_unit_A3": {"r²SCAN+rVV10": 33.45, "PBEsol": 34.02, "LDA": 33.1}, "what_explains_them_in_r²SCAN+rVV10": {"by_element": {"Sb": {"mean_bond_A": 1.989, "shortest_bond_A": 1.981, "coordination": 6.0, "largest_shift_A": 0.01, "mean_PBEsol_born_charge_along_a_b_c_e": [4.79, 4.79, 5.11]}, "Mg": {"mean_bond_A": 2.047, "shortest_bond_A": 2.035, "coordination": 6.0, "largest_shift_A": 0.0, "mean_PBEsol_born_charge_along_a_b_c_e": [2.13, 2.13, 2.33]}, "O": {"largest_shift_A": 0.05, "mean_PBEsol_born_charge_along_a_b_c_e": [-1.95, -1.95, -2.09]}}, "framework's_bonds": {"ideal": 72, "lost": 0, "new": 0}, "valence_edge": {"over_the_mean_potential_at_the_oxygen_cores_eV": 122.66, "elements'_shares": {"O": 1.0}}, "conduction_edge": {"over_the_mean_potential_at_the_oxygen_cores_eV": 124.77, "elements'_shares": {"O": 0.5, "Sb": 0.46}}}, "changes": {"from": "rutile TiO₂, stress-free", "1000 over the mean static permittivity": {"r²SCAN+rVV10": 94.3, "PBEsol": 87.9, "LDA": 89.9, "methods_agree_on_the_sign": "yes"}, "the permittivity between fields of ±1 MV/cm along the most polarisable axis": {"r²SCAN+rVV10": -293.1, "PBEsol": -403.0, "LDA": -260.5, "methods_agree_on_the_sign": "yes"}, "the gap, in eV": {"r²SCAN+rVV10": -0.1, "PBEsol": -0.62, "LDA": -0.34, "HSE06": -0.15, "dielectric-dependent hybrid": 0.87, "methods_agree_on_the_sign": "no"}}, "r²SCAN+rVV10_structure": {"cell_A": [[4.656, 4.656, 0.0], [4.656, -4.656, 0.0], [0.0, 0.0, -9.26]], "fractional_positions": {"Sb": "0.0000 0.5000 0.8324; 0.0000 0.5000 0.1676; 0.5000 0.0000 0.8324; 0.0000 0.0000 0.6676; 0.0000 0.0000 0.3324; 0.5000 0.0000 0.1676; 0.5000 0.5000 0.6676; 0.5000 0.5000 0.3324", "Mg": "0.0000 0.5000 0.5000; 0.5000 0.0000 0.5000; 0.0000 0.0000 0.0000; 0.5000 0.5000 0.0000", "O": "0.0000 0.1980 0.8287; 0.0000 0.8020 0.8287; 0.1980 0.5000 0.6713; 0.0000 0.1909 0.5000; 0.0000 0.8091 0.5000; 0.1980 0.5000 0.3287; 0.0000 0.1980 0.1713; 0.0000 0.8020 0.1713; 0.1909 0.5000 0.0000; 0.5000 0.3020 0.8287; 0.3020 0.0000 0.6713; 0.6980 0.0000 0.6713; 0.5000 0.3091 0.5000; 0.3020 0.0000 0.3287; 0.6980 0.0000 0.3287; 0.5000 0.3020 0.1713; 0.3091 0.0000 0.0000; 0.6909 0.0000 0.0000; 0.5000 0.6980 0.8287; 0.5000 0.6909 0.5000; 0.5000 0.6980 0.1713; 0.8020 0.5000 0.6713; 0.8020 0.5000 0.3287; 0.8091 0.5000 0.0000"}}, "run_times": ["a search with the learned potential PET-MAD, 3 runs (36 atoms): 144 to 194 s each on 16 vCPUs (AMD EPYC, Intel Xeon).", "a search with the learned potential PET-MAD, 3 runs (36 atoms): 206 to 248 s each on 32 vCPUs (AMD EPYC).", "PBEsol relaxation in VASP, 9 runs (36 atoms): 224 to 551 s each on 32 vCPUs (AMD EPYC, Intel Xeon).", "PBEsol forces on displaced atoms in VASP, 13 runs (36 atoms): 1,072 to 1,768 s each on 32 vCPUs (AMD EPYC, Intel Xeon).", "r²SCAN+rVV10 relaxation in VASP, 4 runs (36 atoms): 705 to 2,242 s each on 32 vCPUs (AMD EPYC, Intel Xeon).", "PBEsol permittivity and Born charges by perturbation theory in VASP, 3 runs (36 atoms): 2,263 to 3,299 s each on 32 vCPUs (AMD EPYC, Intel Xeon).", "r²SCAN+rVV10 forces on displaced atoms in VASP, 10 runs (36 atoms): 633 to 1,341 s each on 32 vCPUs (AMD EPYC, Intel Xeon).", "r²SCAN+rVV10 relaxation under constant forces in VASP (36 atoms): 563 s on 32 vCPUs (Intel Xeon).", "r²SCAN+rVV10 levels on a fine mesh in VASP (36 atoms): 648 s on 32 vCPUs (Intel Xeon).", "PBEsol relaxation under constant forces in VASP (36 atoms): 154 s on 32 vCPUs (AMD EPYC).", "PBEsol levels on a fine mesh in VASP, 4 runs (36 atoms): 296 to 454 s each on 32 vCPUs (AMD EPYC, Intel Xeon).", "LDA relaxation in VASP, 3 runs (36 atoms): 260 to 642 s each on 32 vCPUs (AMD EPYC).", "LDA forces on displaced atoms in VASP, 6 runs (36 atoms): 194 to 1,511 s each on 32 vCPUs (AMD EPYC, Intel Xeon).", "LDA permittivity and Born charges by perturbation theory in VASP (36 atoms): 1,334 s on 32 vCPUs (AMD EPYC).", "LDA relaxation under constant forces in VASP (36 atoms): 159 s on 32 vCPUs (Intel Xeon).", "LDA levels on a fine mesh in VASP (36 atoms): 313 s on 32 vCPUs (AMD EPYC).", "HSE06 single point in VASP, 3 runs (36 atoms): 937 to 1,928 s each on 32 vCPUs (AMD EPYC, Intel Xeon).", "dielectric-dependent hybrid single point in VASP (36 atoms): 1,401 s on 32 vCPUs (AMD EPYC)."]}